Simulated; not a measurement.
{"formula": "AgGa2Al6", "space_group": "C2/c", "property": "optical response and colour of a metal", "method": {"name": "r²SCAN", "program": "dft", "known_error": "In our tests on 21 metals, its reflectance near 633 nm missed the measured one by 4 percentage points in the median, but by 19 to 28 in copper, TiN and AuAl₂, and in an earlier test by 38 in VN."}, "notes": ["The spectrum is that of independent particles, without local fields or spin–orbit coupling. The free electrons' damping isn't calculated, but taken as 0.1 eV. The transitions between bands are smeared by 0.1 eV, and their lifetimes, which would smooth peaks and dips, are left out.", "A reflectance is a flat surface's at normal incidence, and the colour is that of its mirror reflection in daylight. They and ε are means over polarisations. The film is free-standing and has that mean ε, and the sunlight is AM1.5G. The sphere is far smaller than the wavelength, and a value for a range is a mean over photon energy.", "The lowest plasmon is taken as the first energy at which ε₁ rises through zero with an ε₂ under 2, or under 5 if that zero is sharp. The strongest peak of energy loss can lie far higher. Over 8 eV ε₁ often grazes zero, so the plasmon can be many eV wide, and another zero could have counted. Its energy hasn't been tested against measurement."], "structure": {"cell": {"a": 9.587, "b": 10.332, "c": 6.507, "beta": 99.57}, "sites": [["Ag", "4e", 0, 0.1095, 0.25], ["Ga", "8f", 0.1339, 0.4327, 0.3398], ["Al", "8f", 0.0519, 0.3072, 0.9659], ["Al", "8f", 0.1682, 0.0748, 0.9119], ["Al", "8f", 0.2367, 0.3077, 0.697]], "relaxed_in": "r²SCAN", "starting_structure": "a calculated one from the Alexandria database"}, "values": {"unscreened_plasma_energy_of_free_electrons_eV": 5.77, "least_unscreened_plasma_energy_over_polarisations_eV": 5.51, "polarisation_of_plasmon_and_onset": "none, as they are those of the mean ε", "lowest_plasmon_eV": 14.32, "interband_onset_eV": null, "reflectance_percent": {"450 nm": 84, "550 nm": 84, "633 nm": 84, "650 nm": 84}, "permittivity_at_633_nm": {"ε1": -42, "ε2": 33}, "interband_ε2": {"0.5 eV": 241, "0.75 eV": 155, "1 eV": 105, "1.25 eV": 80, "1.5 eV": 59, "2 eV": 31, "3 eV": 10, "5 eV": 1.9}, "plasmonic_quality_−ε1/ε2_at_633_nm": 1.3, "colour_CIELAB": {"L*": 93, "a*": 0, "b*": 0, "C*": 0}, "sunlight_absorbed_by_an_opaque_piece_percent": 16, "daylight_through_a_10_nm_film_percent": 9, "width_of_hyperbolic_range_eV": 0.0, "absorption_of_a_small_sphere_in_water_um2_per_um3": {"400 to 700 nm": 4.5, "700 to 1350 nm": 1.3}, "mean_interband_ε2_from_800_to_2500_nm": 118}, "ground_state": {"method": "r²SCAN", "program": "dft", "energy_above_hull_meV_per_atom": 140, "magnetic_order": "none"}, "notes_on_the_results": {"notes": ["The free electrons' plasma energy is 5.77 eV (6.0 at 25° from a, 5.8 along b and 5.5 at 15° from c). With the transitions between bands, the lowest plasmon lies at 14.32 eV, where the mean ε₁ rises through zero and ε₂, with the free electrons' part, is 0.26.", "The mean ε₂ of the transitions between bands is already over 1 at 0.3 eV, the lowest energy that is looked at, so no onset is given. A clear window, in which it stays under 1 just above the plasmon, is looked for only where the plasmon lies under 5 eV.", "At 633 nm, depending on the polarisation, the reflectance runs from 81 to 85%, a contrast of 4 points.", "The absorption of a small sphere of it in water has no strong, clear peak between 0.5 and 5 eV, but rises to 48 μm² per μm³ by 5 eV. The sphere's plasmon needs ε₁ near −3.5 and a small ε₂."]}, "run_times": {"this_property": ["r²SCAN single point with independent-particle optics (18 atoms, 216 k-points, 162 bands, k·p interpolation between the k-points): 65 s on 16 vCPUs (Intel Xeon)."]}}